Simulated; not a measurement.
{"formula": "C4H4ClN3", "space_group": "P2_1/c", "property": "band gap under pressure", "method": {"name": "r²SCAN+rVV10, from cells of slightly less and more volume with the shape and atoms relaxed, at 0 K", "program": "dft", "known_error": "In our tests of r²SCAN on nine mostly stiff crystals without moments, the gap's dE/d ln V was on average 1.0 eV from the measured one and its dE/dP 7 meV per GPa, though a soft crystal's error per GPa can be many times that."}, "notes": ["The remaining notes are on the crystal's structure and ground state.", "In a crystal of molecules, the gap in r²SCAN+rVV10 was typically 35 to 45% narrower than by G₀W₀ in our tests."], "caution": "Some of these results are doubtful; see the notes after them.", "structure": {"cell": {"a": 3.675, "b": 11.541, "c": 12.757, "beta": 99.75}, "sites": [["C", "4e", 0.0359, 0.1848, 0.1081], ["C", "4e", 0.0694, 0.2202, 0.008], ["C", "4e", 0.2332, 0.1702, 0.4975], ["C", "4e", 0.2966, 0.1511, 0.6766], ["H", "4e", -0.0273, 0.1679, 0.9385], ["H", "4e", 0.0872, 0.6019, 0.3783], ["H", "4e", 0.2172, 0.1734, 0.3361], ["H", "4e", 0.4108, 0.0482, 0.4044], ["N", "4e", 0.1505, 0.251, 0.6967], ["N", "4e", 0.284, 0.1269, 0.4049], ["N", "4e", 0.3472, 0.1056, 0.5861], ["Cl", "4e", 0.4519, 0.0641, 0.788]], "relaxed_in": "r²SCAN+rVV10", "starting_structure": "a measured one from the Crystallography Open Database"}, "values": {"gap_slope_with_pressure_meV_per_GPa": null, "gap_slope_with_log_volume_eV": null, "least_direct_gap_slope_with_log_volume_eV": null, "hydrostatic_bulk_modulus_GPa": null}, "ground_state": {"method": "r²SCAN+rVV10", "program": "dft", "energy_above_hull_meV_per_atom": 247, "band_gap_eV": 3.75, "magnetic_order": "none"}, "notes_on_the_results": {"notes": ["Under pressure the structure rearranges, with atoms moving by up to 0.13 Å, so the numbers that follow may be far off, and don't count as results. With 2% less and more volume (steps of 0.02 in ln V), and the shape and atoms relaxed, the pressure changes by +0.15 and −0.19 GPa, which is a bulk modulus of 8.4 GPa. Each 1% of volume changes a by 0.26%, b by 1.02% and c by −0.40%, and the angles too. The r²SCAN+rVV10 gap changes by −2 meV when squeezed and by +6 meV when stretched, so dE/d ln V is 0.21 eV and dE/dP is −24.8 meV per GPa. The least direct gap changes by +2 meV when squeezed and by +2 meV when stretched, so its dE/d ln V is 0.01 eV and its dE/dP is −0.8 meV per GPa.", "Its elastic constants didn't settle whether the structure is mechanically stable, and these results are for it with its symmetry kept.", "The remaining notes are on the crystal's structure and ground state.", "Its volume ends 6% smaller than in the measured structure from which it began. The calculation leaves out thermal and zero-point expansion.", "Learned potentials relaxed some other structures of this formula and put them higher, and DFT didn't calculate them, so one may still be lower."]}, "run_times": {"this_property": ["r²SCAN+rVV10 relaxation in a fixed cell, 9 runs (48 atoms, 90 k-points): from 22 s (3 steps) to 98 s (8 steps) on 16 vCPUs (Intel Xeon), summing to 9.7 min.", "r²SCAN+rVV10 single point with band energies, 3 runs (48 atoms, 24 k-points): from 16 s to 28 s (both of those: bands at 30 k-points) on 16 vCPUs (Intel Xeon), summing to 64 s.", "Together these used 2.9 vCPU-hours."]}}